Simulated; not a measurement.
{"material": "amorphous B₀.₈Al₀.₂O₁.₅ on GaN", "family": "amorphous insulators on GaN and silicon carbide", "design": {"channel": "GaN", "host": "B", "guest": "Al", "share": 0.2, "nitrogen": 0}, "what": "one cell of amorphous B₀.₈Al₀.₂O₁.₅", "formula": "Al10B40O75", "method": "Quenched from the melt with the learned potential PET-MAD, which also gave the vibrations, and relaxed with its cell in r²SCAN (our DFT code). The gap with vibrations is from one snapshot, so its difference from the gap at rest is noisy. A gap is at Γ. It passes over one filled level for every 20 anions, and up to as many empty ones that are spread over fewer than ten atoms. The optical permittivity is from r²SCAN in VASP.", "check_against_measurements": {"summary": "Barriers for holes were compared with 18 photoemission values from three groups, mostly of simple oxides on GaN. A change of insulator within one group's values was 0.63 eV off, against 1.03 eV for predicting no change, but among the metal oxides alone it was hardly better than predicting no change. Barriers for electrons failed the same check (1.6 eV off, no better than no change), and oxynitrides, the interface's own dipole and the other properties are unchecked.", "properties": {"barrier for holes": {"bar": "missed, with an error in a change of 0.63 eV, where 0.5 was allowed and predicting no change gives 1.03", "least_change_taken_as_resolved": "0.65 eV"}}, "failed": {"barrier for electrons": "an error in a change of 1.63 eV, against a bar of 0.50 and 1.60 for predicting no change"}}, "known_limit": "Against 12 measured cases on GaN and SiC, ten of this method's conduction edges were within about 0.8 eV, as often high as low. MgO's was about 3 eV too low, and that of an oxide of Al and Ti 1.5 eV too high. So a change in the barrier for electrons between insulators was no better than predicting none.", "caveats": ["By our own rule, a cell is partly crystallised if its cations' strongest Bragg peak is over half a perfect crystal's. Glassy ones have 0.15 to 0.4 of it, and some lie between.", "The hybrid's gaps of these glasses can miss those of real films by about 2 eV either way. Silica's is 9.9 eV against a measured 8.9 (Afanas'ev and Stesmans, 2000), and MgO's barriers on GaN are 2.3 eV for holes and 0.1 for electrons, against a measured 1.2 and 2.8 (Supardan and colleagues, 2019)."], "quench_ps": 14.4, "partly_crystallised": false, "density_g_cm3": 1.672, "optical_permittivity_zz": 2.013, "gap_ev": {"r2scan": 5.577, "hse06": 6.653, "dielectric_dependent_pbe0": 9.879, "dielectric_dependent_pbe0_with_vibrations": 9.342}, "cations": {"Al": {"anions_around": 4.1, "median_bond_angstrom": 1.75}, "B": {"anions_around": 3.0, "median_bond_angstrom": 1.363}}, "largest_force_left_ev_angstrom": 0.236, "structure_from_learned_potential": {"lattice_angstrom": [[12.281, 0.0, 0.0], [0.0, 12.281, 0.0], [0.0, 0.0, 12.281]], "sites_fractional": [["Al", 0.2799, 0.3398, 0.9825], ["O", 0.4661, 0.5418, 0.7766], ["O", 0.3235, 0.5211, 0.5271], ["O", 0.4144, 0.0378, 0.5884], ["B", 0.2285, 0.5774, 0.958], ["O", 0.5479, 0.5618, 0.2472], ["O", 0.6678, 0.494, 0.3707], ["Al", 0.5382, 0.4418, 0.0212], ["O", 0.0216, 0.3682, 0.4076], ["B", 0.909, 0.8048, 0.8205], ["B", 0.5943, 0.7854, 0.8726], ["O", 0.101, 0.0724, 0.7442], ["O", 0.3478, 0.7373, 0.8029], ["Al", 0.458, 0.6823, 0.7432], ["O", 0.989, 0.2871, 0.6287], ["B", 0.1788, 0.2499, 0.1092], ["O", 0.571, 0.3393, 0.1193], ["O", 0.5556, 0.9529, 0.4935], ["O", 0.8432, 0.8517, 0.4534], ["O", 0.7066, 0.0365, 0.5797], ["O", 0.9511, 0.3036, 0.0565], ["B", 0.6175, 0.3066, 0.2032], ["O", 0.9191, 0.0864, 0.1228], ["B", 0.3129, 0.8475, 0.1298], ["O", 0.4871, 0.5494, 0.4313], ["B", 0.9097, 0.8708, 0.6777], ["O", 0.5138, 0.8594, 0.9094], ["O", 0.013, 0.0431, 0.9567], ["B", 0.1068, 0.4338, 0.4216], ["O", 0.5448, 0.8016, 0.0907], ["Al", 0.0774, 0.9798, 0.8479], ["B", 0.7772, 0.8892, 0.3718], ["O", 0.4115, 0.7607, 0.4294], ["Al", 0.1098, 0.3559, 0.6286], ["B", 0.121, 0.0763, 0.6374], ["O", 0.2086, 0.7445, 0.3159], ["B", 0.8162, 0.0515, 0.6023], ["B", 0.7601, 0.456, 0.9401], ["O", 0.4478, 0.6585, 0.5913], ["O", 0.9487, 0.7664, 0.1093], ["B", 0.9648, 0.1853, 0.5978], ["B", 0.0259, 0.3207, 0.9813], ["B", 0.4816, 0.4544, 0.7183], ["O", 0.8306, 0.3566, 0.4315], ["O", 0.1137, 0.2084, 0.1821], ["B", 0.4694, 0.9479, 0.5622], ["O", 0.0886, 0.6687, 0.194], ["B", 0.9401, 0.022, 0.037], ["O", 0.2213, 0.0438, 0.5931], ["B", 0.4605, 0.5906, 0.1773], ["O", 0.4953, 0.4616, 0.6027], ["O", 0.2445, 0.477, 0.9599], ["O", 0.9861, 0.8807, 0.7783], ["O", 0.9106, 0.7625, 0.9215], ["B", 0.9124, 0.82, 0.0179], ["O", 0.4339, 0.3691, 0.9514], ["B", 0.7462, 0.7408, 0.2372], ["O", 0.5817, 0.3247, 0.4936], ["Al", 0.3561, 0.7594, 0.304], ["O", 0.1896, 0.3823, 0.4947], ["O", 0.1434, 0.7078, 0.5453], ["O", 0.857, 0.1537, 0.5928], ["B", 0.431, 0.7584, 0.5346], ["O", 0.1371, 0.2889, 0.0005], ["Al", 0.1168, 0.6726, 0.41], ["O", 0.93, 0.5777, 0.1593], ["B", 0.4893, 0.3649, 0.529], ["B", 0.4345, 0.5541, 0.5341], ["O", 0.2142, 0.2872, 0.6909], ["O", 0.0379, 0.6704, 0.7065], ["O", 0.8217, 0.5141, 0.0157], ["O", 0.6581, 0.2754, 0.2915], ["O", 0.9767, 0.8053, 0.583], ["O", 0.713, 0.9758, 0.3941], ["O", 0.2063, 0.6765, 0.9587], ["O", 0.3201, 0.2746, 0.8508], ["O", 0.9134, 0.2655, 0.2832], ["O", 0.1863, 0.9027, 0.885], ["O", 0.9896, 0.7374, 0.3979], ["O", 0.4384, 0.8462, 0.6008], ["O", 0.0963, 0.4904, 0.6643], ["B", 0.6596, 0.9904, 0.4919], ["B", 0.987, 0.6713, 0.1475], ["O", 0.3836, 0.3395, 0.5011], ["B", 0.0302, 0.5578, 0.7186], ["B", 0.7349, 0.5472, 0.2881], ["B", 0.2807, 0.2278, 0.7488], ["O", 0.7675, 0.488, 0.2021], ["O", 0.3793, 0.6515, 0.2159], ["O", 0.8191, 0.4064, 0.8609], ["B", 0.3187, 0.0687, 0.6357], ["B", 0.56, 0.5388, 0.3534], ["O", 0.2067, 0.8101, 0.13], ["O", 0.3626, 0.8442, 0.0249], ["O", 0.6514, 0.4522, 0.9434], ["O", 0.5836, 0.7382, 0.7767], ["O", 0.8394, 0.7956, 0.7346], ["O", 0.1235, 0.5343, 0.3871], ["O", 0.7155, 0.7193, 0.1323], ["O", 0.3327, 0.1351, 0.7253], ["O", 0.9468, 0.5248, 0.7843], ["Al", 0.9704, 0.2103, 0.1661], ["B", 0.2994, 0.4158, 0.5073], ["O", 0.2871, 0.2745, 0.1078], ["O", 0.0132, 0.3761, 0.8848], ["B", 0.6459, 0.7621, 0.0574], ["O", 0.7532, 0.6539, 0.309], ["B", 0.8389, 0.5281, 0.1214], ["O", 0.0466, 0.1147, 0.564], ["B", 0.9203, 0.329, 0.3708], ["B", 0.0617, 0.7246, 0.6137], ["B", 0.9266, 0.4336, 0.8437], ["Al", 0.2695, 0.7969, 0.899], ["O", 0.4751, 0.3485, 0.7562], ["O", 0.8797, 0.9238, 0.027], ["O", 0.6711, 0.7555, 0.95], ["O", 0.4685, 0.5511, 0.0755], ["O", 0.3672, 0.8733, 0.2193], ["Al", 0.6946, 0.3486, 0.4111], ["O", 0.767, 0.8424, 0.271], ["B", 0.1658, 0.7449, 0.2096], ["O", 0.8795, 0.9693, 0.6371], ["B", 0.9369, 0.7969, 0.471], ["B", 0.42, 0.3298, 0.8499], ["B", 0.4771, 0.8395, 0.0107]]}, "structure_after_r2scan": {"lattice_angstrom": [[12.216, 0.636, -0.296], [0.636, 12.528, -0.352], [-0.296, -0.352, 12.391]], "sites_fractional": [["Al", 0.2856, 0.3643, 0.9578], ["O", 0.4793, 0.528, 0.7709], ["O", 0.3543, 0.5184, 0.4908], ["O", 0.3951, 0.0251, 0.6112], ["B", 0.2099, 0.5996, 0.9484], ["O", 0.548, 0.5058, 0.2597], ["O", 0.7006, 0.4779, 0.3732], ["Al", 0.5414, 0.4241, 0.0158], ["O", 0.0564, 0.3668, 0.4505], ["B", 0.8932, 0.8535, 0.8129], ["B", 0.5784, 0.7721, 0.8882], ["O", 0.0779, 0.0855, 0.7468], ["O", 0.3417, 0.7112, 0.8198], ["Al", 0.4546, 0.666, 0.7516], ["O", 0.9389, 0.308, 0.6405], ["B", 0.2137, 0.2595, 0.0762], ["O", 0.5882, 0.315, 0.0998], ["O", 0.5595, 0.9209, 0.5736], ["O", 0.817, 0.8382, 0.4669], ["O", 0.6975, 0.041, 0.5941], ["O", 0.975, 0.3093, 0.0457], ["B", 0.6386, 0.2958, 0.1879], ["O", 0.9643, 0.1009, 0.1351], ["B", 0.2998, 0.8279, 0.1454], ["O", 0.5351, 0.5622, 0.4496], ["B", 0.9092, 0.8887, 0.666], ["O", 0.4891, 0.8429, 0.9275], ["O", 0.0051, 0.0397, 0.9542], ["B", 0.1416, 0.4294, 0.4172], ["O", 0.5316, 0.781, 0.1031], ["Al", 0.0741, 0.9898, 0.8415], ["B", 0.7365, 0.8706, 0.3924], ["O", 0.4009, 0.7572, 0.448], ["Al", 0.0528, 0.3641, 0.6027], ["B", 0.0974, 0.0928, 0.6424], ["O", 0.1993, 0.7327, 0.3245], ["B", 0.8057, 0.0628, 0.603], ["B", 0.7601, 0.4664, 0.9427], ["O", 0.4438, 0.6496, 0.6005], ["O", 0.9268, 0.7342, 0.0608], ["B", 0.9287, 0.2057, 0.6074], ["B", 0.0372, 0.335, 0.9689], ["B", 0.4955, 0.4435, 0.7051], ["O", 0.8734, 0.3211, 0.4186], ["O", 0.1636, 0.2056, 0.1423], ["B", 0.4544, 0.9291, 0.6038], ["O", 0.0643, 0.6897, 0.2016], ["B", 0.9742, 0.024, 0.0545], ["O", 0.1984, 0.051, 0.6002], ["B", 0.4593, 0.5541, 0.1944], ["O", 0.5189, 0.4533, 0.5955], ["O", 0.238, 0.5016, 0.9569], ["O", 0.9846, 0.8956, 0.7699], ["O", 0.8786, 0.8366, 0.9153], ["B", 0.9231, 0.8341, 0.0191], ["O", 0.4385, 0.371, 0.9255], ["B", 0.7287, 0.7254, 0.2512], ["O", 0.6339, 0.3232, 0.4906], ["Al", 0.3484, 0.7391, 0.3205], ["O", 0.2453, 0.3773, 0.4317], ["O", 0.1366, 0.6927, 0.5477], ["O", 0.8267, 0.1672, 0.5999], ["B", 0.4176, 0.7503, 0.5531], ["O", 0.1538, 0.3065, 0.9779], ["Al", 0.1085, 0.6641, 0.409], ["O", 0.9248, 0.5867, 0.1712], ["B", 0.5336, 0.3626, 0.5135], ["B", 0.457, 0.5526, 0.5281], ["O", 0.1771, 0.306, 0.6566], ["O", 0.0335, 0.6767, 0.7082], ["O", 0.8253, 0.5148, 0.0223], ["O", 0.6882, 0.2727, 0.276], ["O", 0.9702, 0.8055, 0.5829], ["O", 0.6589, 0.9484, 0.4245], ["O", 0.177, 0.6975, 0.9471], ["O", 0.3039, 0.3246, 0.8108], ["O", 0.9993, 0.2943, 0.2754], ["O", 0.1941, 0.9139, 0.8707], ["O", 0.9755, 0.732, 0.3991], ["O", 0.4124, 0.8348, 0.627], ["O", 0.0467, 0.4994, 0.6332], ["B", 0.6396, 0.9724, 0.5332], ["B", 0.971, 0.6736, 0.1401], ["O", 0.4374, 0.3402, 0.4614], ["B", 0.0094, 0.5706, 0.7104], ["B", 0.75, 0.5352, 0.2948], ["B", 0.2553, 0.2618, 0.7198], ["O", 0.7863, 0.4813, 0.2052], ["O", 0.3849, 0.6251, 0.2408], ["O", 0.8136, 0.4393, 0.8495], ["B", 0.2967, 0.0765, 0.6406], ["B", 0.584, 0.519, 0.3632], ["O", 0.1937, 0.7998, 0.1429], ["O", 0.3436, 0.8294, 0.0404], ["O", 0.6544, 0.4528, 0.9542], ["O", 0.5726, 0.727, 0.7897], ["O", 0.826, 0.8435, 0.7225], ["O", 0.1172, 0.5267, 0.3817], ["O", 0.71, 0.7004, 0.1441], ["O", 0.3089, 0.1627, 0.7137], ["O", 0.9426, 0.5487, 0.7897], ["Al", 0.0194, 0.2224, 0.1517], ["B", 0.3436, 0.4136, 0.4606], ["O", 0.3166, 0.2898, 0.0724], ["O", 0.0099, 0.3973, 0.8826], ["B", 0.6361, 0.7442, 0.0696], ["O", 0.7427, 0.6423, 0.3205], ["B", 0.8437, 0.529, 0.1281], ["O", 0.022, 0.1424, 0.5714], ["B", 0.9721, 0.3239, 0.3747], ["B", 0.0569, 0.72, 0.6153], ["B", 0.9209, 0.46, 0.8408], ["Al", 0.2615, 0.7967, 0.8997], ["O", 0.478, 0.3414, 0.7326], ["O", 0.9507, 0.9196, 0.0804], ["O", 0.6612, 0.7425, 0.9646], ["O", 0.4616, 0.5221, 0.089], ["O", 0.3584, 0.844, 0.2359], ["Al", 0.7349, 0.3338, 0.4008], ["O", 0.7297, 0.8281, 0.288], ["B", 0.1509, 0.7459, 0.2201], ["O", 0.8898, 0.9852, 0.6169], ["B", 0.9212, 0.7905, 0.4746], ["B", 0.4157, 0.3433, 0.82], ["B", 0.4581, 0.8217, 0.0263]]}, "run_times": ["r²SCAN and HSE06 on the channel's crystal in our DFT code (4 atoms): 11 s on 16 vCPUs (Intel Xeon).", "melt, quench and vibrations of the glass with PET-MAD, 6 runs (125 atoms): 2,141 to 2,921 s each on 4 vCPUs (AMD EPYC).", "r²SCAN relaxation of the glass in our DFT code, 6 runs (125 atoms): 354 to 1,582 s each on 16 vCPUs (AMD EPYC, Intel Xeon).", "levels of the glass in our DFT code, once with HSE06 and twice with dielectric-dependent PBE0, 6 runs (125 atoms): 179 to 398 s each on 16 vCPUs (AMD EPYC, Intel Xeon).", "melt and quench of the insulator on the channel with PET-MAD, 10 runs (312 atoms): 1,239 to 1,897 s each on 16 vCPUs (AMD EPYC).", "r²SCAN relaxation of the stack in our DFT code, 10 runs (402 atoms): 391 to 921 s each on 16 vCPUs (AMD EPYC)."]}